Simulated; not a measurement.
{"fragment": "CHCHCHCHC", "formula": "C5H4", "face": "Ru(10-15)", "about": "Part of a network of reactions for the thermal atomic layer deposition of Ru on itself. The slab was cut from the crystal at rev-vdW-DF2's lattice (a = 2.711, c = 4.276 Å), and is 7.2 Å thick, with its lowest 50% of atoms held. It has narrow (0001) terraces, between steps of both close-packed sorts. In rev-vdW-DF2's tests of this slab with Cl, CO and an adatom, a finer k-mesh than the energies' moved an energy of adsorption by up to 0.01 eV (0.6%), a wider cell (where the site was the same) by 0.01 eV (0.6%), and more held layers by 0.13 eV (7.0%), where the percentages are of those energies' mean size.", "method": "Plane-wave PAW DFT. rev-vdW-DF2 made the structures and vibrations, from starts that learned potentials proposed, and r²SCAN+rVV10, optB88-vdW and RPBE are single points on those structures. optB88-vdW is close kin to rev-vdW-DF2, so their agreement shows little, and RPBE has no dispersion, so it binds large fragments too weakly. A star marks what is adsorbed. Each fragment is alone in its cell on a clean face, where a film that grows is crowded and rough. Energies are electronic, with no zero-point energy unless they say so. The slab is Ru80, with its lowest 40 atoms held, in a cell of 1.35 nm² by 22.5 Å, with a dipole correction. Its k-mesh is 2×2 shifted for structures and 3×3 for energies, which are extrapolated from a Gaussian smearing of 0.2 eV. Each energy had a search for lower electronic states. rev-vdW-DF2's also tested for a magnet, and the other methods have spin only where it found one. Free molecules and solids were relaxed in rev-vdW-DF2 too, in cells and meshes of their own, and each method has one cutoff for them and the slab. Atoms count as bonded within 1.22 times the sum of their covalent radii plus 0.1 Å, and hollows of different stacking aren't told apart. Wavenumbers are with the slab held still, so by the reduced mass the stretch of a bond to one of its atoms is too low, by up to about half where that atom is much the lighter.", "search": "The learned potential PET-MAD relaxed 112 starts, which were made by docking it at random sites. It then tried 96 changes to the lowest. Another learned potential relaxed 144 more starts. DFT relaxed 4 of the proposed structures.", "known_errors": ["Against 9 binding energies of H, O and small molecules on Ru, Rh and Ir, derived from measurements, the mean absolute error was 0.33 eV (29% of the mean size) in rev-vdW-DF2, 0.49 (43%) in r²SCAN+rVV10, 0.33 (29%) in optB88-vdW and 0.29 (25%) in RPBE. In rev-vdW-DF2, all of them were too strong. RPBE's error is mostly that of NH₃ and two alkanes, which it binds too weakly or not at all. In rev-vdW-DF2, 7 differences between them of over 0.2 eV (0.61 on average) were 25% off, and 100% had the right sign. So rev-vdW-DF2 missed our pass mark (0.2 eV and 25%, with differences under 50% off and 85% right in sign). Trends between faces are barely tested. No measured case had a halogen, a precursor or a large ligand, or was on Mo or a compound.", "A random 75 early fragments were searched again, about three times as hard and from another seed. In rev-vdW-DF2 that found a state over 0.1 eV lower (3% of a mean formation energy) in 6 of them, by at most 0.8 eV. The larger ones among them had had about 50 to 65 starts on PET-MAD, where later ones have 112."], "first_starts_that_became_something_else_on_PET-MAD": {"cyclo[CCHCHCHCH]*": 2, "CHCHCCHC* + H*": 1, "cyclo[CCH(CHCH)CH]*": 1, "CCHCHCHC* + H*": 1, "others": 2}, "formation_energy_eV": {"reaction": "5 CH4(g) → CHCHCHCHC* + 8 H2(g)", "rev-vdW-DF2": 3.48, "r²SCAN+rVV10": 3.9, "optB88-vdW": 3.77, "RPBE": 5.6, "range": "2.12 eV, 51% of their mean size (0.42 eV without RPBE)", "signs": "agree"}, "in_rev-vdW-DF2": {"bonded": "C to 3 Ru (×2); C to 1 Ru (×2); C to 2 Ru; H to 1 Ru", "bonds_to_the_slab_Å": {"C1–Ru(s)": [2.03, 2.04, 2.06], "C2–Ru(s)": [2.52], "C4–Ru(s)": [2.15], "C6–Ru(s)": [2.31, 2.45], "C8–Ru(s)": [2.06, 2.1, 2.19], "H9–Ru(s)": [1.81]}, "own_bonds_Å": {"C1–C2": 1.45, "C2–H3": 1.1, "C2–C4": 1.45, "C4–H5": 1.09, "C4–C6": 1.46, "C6–H7": 1.11, "C6–C8": 1.48, "C8–H9": 1.22}, "bader_charge_e": -1.15, "bader_charges_e": {"C1": -0.47, "C2": -0.12, "H3": 0.05, "C4": -0.12, "H5": 0.05, "C6": -0.16, "H7": 0.04, "C8": -0.41, "H9": -0.01}, "work_function_eV": {"clean": 4.87, "with_it": 4.49}, "d_band_centre_of_the_bonded_atoms_when_clean_eV": -1.45, "largest_move_of_a_slab_atom_Å": 0.14, "wavenumbers_cm-1": "179 236 269 330 346 409 436 460 501 516 596 682 725 781 873 890 1015 1097 1131 1238 1302 1337 1392 1845 2856 2944 3059", "poses_and_their_eV_above_it_on_the_structures_mesh": [["C to 3 Ru (×2); C to 1 Ru (×2); C to 2 Ru; H to 1 Ru", 0.0], ["C to 3 Ru (×2); C to 1 Ru (×3)", 0.17], ["C to 3 Ru; C to 1 Ru (×2); C to 2 Ru", 0.36], ["C to 3 Ru; C to 2 Ru (×2); C to 1 Ru (×2)", 0.59]], "structure_Å": "C1 0.00 0.00 -0.01; C2 0.88 0.03 1.14; H3 0.83 0.89 1.83; C4 1.54 -1.15 1.66; H5 2.07 -1.06 2.61; C6 1.40 -2.50 1.11; H7 1.67 -3.30 1.83; C8 0.35 -2.81 0.11; H9 -0.65 -3.00 0.79; Ru(s) 0.45 -1.39 -1.43; Ru(s) 0.16 1.36 -1.50; Ru(s) -1.95 -0.24 -0.62; Ru(s) 2.42 1.57 -0.11; Ru(s) 2.80 -1.11 -0.09; Ru(s) 3.03 -3.84 -0.11; Ru(s) 0.75 -4.10 -1.45; Ru(s) -1.66 -2.98 -0.71"}, "run_times": ["a search for a fragment's poses with the learned potential PET-MAD (89 atoms): 544 s on 16 vCPUs (AMD EPYC).", "relaxations with a learned potential, and not DFT (89 atoms): 24 s on one shared H100.", "rev-vdW-DF2 relaxation of a slab, 5 runs (80 to 89 atoms): 45 to 185 s each on 16 vCPUs (AMD EPYC, Intel Xeon).", "rev-vdW-DF2 single point on a slab, with a search for lower electronic states, 3 runs (80 to 89 atoms): 29 to 407 s each on 16 vCPUs (AMD EPYC).", "r²SCAN+rVV10 single point on a slab, with a search for lower electronic states, 2 runs (80 to 89 atoms): 156 to 160 s each on 16 vCPUs (AMD EPYC).", "optB88-vdW single point on a slab, with a search for lower electronic states, 2 runs (80 to 89 atoms): 54 to 89 s each on 16 vCPUs (AMD EPYC).", "RPBE single point on a slab, with a search for lower electronic states, 2 runs (80 to 89 atoms): 37 to 123 s each on 16 vCPUs (AMD EPYC, Intel Xeon).", "rev-vdW-DF2 force constants of an adsorbate by finite differences in the DFT code, 2 runs (89 atoms): 886 to 901 s each on 16 vCPUs (Intel Xeon)."]}